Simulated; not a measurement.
{"material": "amorphous Ni₄₈B₂₉P₂₃", "family": "amorphous metals", "design": {"base": "Ni", "second": "P", "second_percent": 23, "third": "B", "third_percent": 29, "fourth": null, "fourth_percent": 0}, "nominal_atomic_percent": {"B": 29.0, "Ni": 48.0, "P": 23.0}, "method": "One cell of this glass, which learned potentials quenched from the melt and DFT then relaxed. One cell's values scatter about the glass's. So fast a quench leaves more disorder than a real glass has, and the composition may really crystallise or unmix. VASP then calculated the cells in r²SCAN at one k-point, without spin. A cell counts as relaxed if no force is over 0.15 eV/Å. For the moduli, our DFT code relaxed the atoms of this cell further, to a tolerance of 0.01 eV/Å, in r²SCAN at one k-point, at VASP's volume and with spin treated as in VASP. No atom moved by more than 0.03 Å. Our DFT code then relaxed the atoms again under each of six strains, at ±1%. A cell gives no moduli if an atom then moves by over 0.15 Å. One k-point is coarse for a metal, so a finer mesh could move the moduli either way. The moduli are Voigt's averages, an upper bound. Neighbours are counted within the mean of their solid-angle shells (but within 0.4 Å of the sum of their covalent radii for a pair of B or P with B, Si, P or Ge), and their means are over the atoms. The mean bond length averages each kind of bond's median. The formation energy is from the elements' crystals and molecules, whose runs had their own cutoff and k-meshes, with no correction.", "check_against_measurements": {"summary": "Against measurements on amorphous metals, this method's mean error, and its root-mean-square error in a change, were: density 3% high and 9% (31 cases); Young's modulus 9% low and 17% (58 cases, and 2 with no value). Over amorphous materials of all sorts, they were 1% high and 2% for 50 bond lengths, and 1% high and 13% for 53 coordination numbers. No formation energy or thermal conductivity was compared. Magnetisations were compared almost only for alloys rich in Fe, Co and Ni. The spins start parallel, so a dilute alloy can keep a moment here and really be no ferromagnet, as Co₄₅Y₅₅ did, with 0.12 T. Moduli for which DFT relaxed the atoms under strain, as here, weren't compared with measurements. In those that were, a learned potential proposed how the atoms shift, which relaxes them less fully, and so gives stiffer values. So this record's method is probably further below measured moduli, on average, than that comparison shows.", "properties": {"density": {"bar": "missed, with an error in a change of 9%, against a bar of 5.5% and 80% for predicting no change", "least_change_taken_as_resolved": "10%"}, "Young's modulus": {"bar": "unchecked", "least_change_taken_as_resolved": "22%"}}}, "known_limit": "The mean bond length averages each kind of bond's median length, by their numbers. So it isn't a true mean, and can't show a tail of long bonds.", "atoms_in_the_cell": {"B": 29, "Ni": 48, "P": 23}, "density_g_per_cm3": 6.038, "youngs_modulus_gpa": 133.36, "mean_coordination": 8.92, "mean_bond_length_angstrom": 2.268, "formation_energy_ev_per_atom": -0.159, "bulk_modulus_gpa": 160.154, "shear_modulus_gpa": 48.986, "failures": [], "structure_from_the_learned_potential": {"cubic_cell_side_angstrom": 10.189, "positions_angstrom": {"B": [[5.991, 3.664, 7.683], [0.037, 6.852, 5.899], [6.6, 3.93, 5.737], [7.096, 4.435, 8.911], [9.102, 4.669, 0.793], [5.616, 6.466, 3.091], [6.542, 5.893, 1.713], [8.554, 9.106, 9.894], [1.673, 0.432, 8.207], [7.768, 0.443, 9.59], [8.883, 5.726, 6.19], [6.847, 8.128, 4.06], [7.988, 3.65, 10.165], [7.509, 2.023, 3.267], [4.588, 10.058, 6.521], [5.8, 9.463, 7.523], [8.385, 8.717, 1.408], [10.119, 3.035, 7.856], [7.187, 0.851, 4.634], [8.764, 3.997, 8.474], [7.314, 5.51, 5.514], [7.913, 9.421, 4.605], [8.346, 4.062, 5.488], [1.565, 6.598, 7.012], [7.397, 5.221, 0.393], [6.134, 6.593, 4.807], [7.063, 9.47, 0.584], [5.176, 3.02, 6.174], [9.455, 4.217, 6.846]], "Ni": [[10.023, 5.97, 7.816], [9.824, 0.639, 9.957], [3.929, 2.797, 0.989], [6.699, 7.973, 2.038], [2.976, 2.726, 3.235], [5.763, 0.87, 0.24], [5.386, 5.461, 8.805], [4.133, 6.371, 4.513], [9.9, 2.578, 5.744], [7.269, 2.212, 6.332], [7.476, 4.056, 2.133], [0.056, 4.351, 2.331], [6.909, 7.139, 9.958], [3.759, 1.538, 5.671], [1.111, 0.509, 5.603], [5.298, 1.497, 7.662], [1.371, 7.617, 8.915], [7.903, 1.831, 1.009], [0.611, 5.513, 0.059], [3.389, 0.265, 0.65], [7.565, 6.189, 7.791], [8.811, 6.545, 1.287], [0.644, 1.85, 3.334], [4.8, 8.463, 3.411], [3.542, 7.567, 7.324], [5.593, 8.295, 5.803], [3.575, 3.978, 5.181], [1.632, 8.239, 5.851], [5.721, 2.514, 4.274], [7.237, 2.412, 8.821], [7.63, 6.182, 3.503], [4.645, 0.741, 2.71], [4.925, 4.613, 2.396], [8.069, 7.519, 5.583], [0.106, 8.618, 0.865], [7.621, 0.026, 2.67], [4.65, 6.849, 1.198], [9.041, 8.241, 3.219], [1.407, 4.238, 6.69], [1.926, 1.833, 9.785], [8.735, 0.297, 6.128], [5.483, 5.467, 6.391], [3.92, 3.607, 7.669], [1.548, 6.596, 2.366], [1.658, 6.05, 4.791], [9.953, 3.163, 10.038], [2.694, 5.519, 8.769], [1.035, 9.426, 3.346]], "P": [[7.292, 0.403, 7.718], [4.136, 4.864, 0.221], [9.173, 7.327, 9.336], [5.907, 2.49, 1.994], [5.723, 7.655, 8.11], [2.516, 6.77, 0.432], [2.494, 0.61, 2.624], [9.872, 8.907, 5.182], [1.517, 3.738, 8.849], [1.674, 9.619, 9.85], [8.983, 3.188, 3.761], [4.019, 1.828, 9.278], [1.848, 2.55, 5.187], [5.315, 0.12, 4.677], [1.505, 2.827, 1.532], [9.908, 6.21, 3.506], [3.262, 5.569, 6.559], [4.984, 9.091, 1.191], [2.643, 7.97, 3.813], [2.918, 4.966, 3.236], [2.736, 9.813, 6.813], [10.138, 1.085, 7.638], [9.688, 0.392, 2.019]]}}, "structure_relaxed_by_dft": {"cubic_cell_side_angstrom": 10.186, "positions_angstrom": {"B": [[5.929, 3.652, 7.756], [0.105, 6.955, 6.013], [6.568, 3.921, 5.659], [7.11, 4.498, 8.993], [9.218, 4.602, 0.817], [5.617, 6.495, 3.055], [6.57, 5.859, 1.699], [8.596, 9.213, 9.894], [1.695, 0.358, 8.282], [7.763, 0.5, 9.588], [8.848, 5.685, 6.219], [6.896, 8.101, 3.964], [8.053, 3.613, 10.186], [7.473, 2.05, 3.278], [4.605, 9.952, 6.546], [5.867, 9.431, 7.525], [8.365, 8.712, 1.385], [10.131, 3.013, 7.803], [7.143, 0.916, 4.633], [8.711, 3.88, 8.456], [7.284, 5.511, 5.49], [7.718, 9.439, 4.707], [8.305, 4.03, 5.481], [1.471, 7.024, 7.351], [7.575, 5.134, 0.523], [6.103, 6.595, 4.757], [7.106, 9.616, 0.664], [5.127, 3.031, 6.225], [9.449, 4.209, 6.825]], "Ni": [[10.019, 5.984, 7.793], [9.845, 0.632, 9.913], [3.913, 2.789, 0.953], [6.7, 7.96, 1.954], [2.974, 2.784, 3.204], [5.73, 0.922, 0.328], [5.354, 5.431, 8.686], [4.067, 6.491, 4.533], [9.891, 2.54, 5.736], [7.239, 2.248, 6.366], [7.446, 3.995, 2.229], [0.038, 4.39, 2.473], [6.832, 6.817, 9.977], [3.696, 1.471, 5.72], [1.123, 0.487, 5.535], [5.278, 1.492, 7.652], [1.063, 7.387, 9.366], [7.923, 1.817, 1.017], [1.047, 5.014, 0.333], [3.356, 0.212, 0.653], [7.548, 6.206, 7.756], [8.977, 6.549, 1.255], [0.652, 1.901, 3.277], [4.789, 8.494, 3.35], [3.718, 7.699, 7.141], [5.814, 8.388, 5.71], [3.528, 3.967, 5.213], [1.719, 8.201, 5.749], [5.634, 2.556, 4.312], [7.167, 2.446, 8.849], [7.642, 6.185, 3.465], [4.61, 0.743, 2.709], [4.971, 4.583, 2.303], [8.207, 7.459, 5.546], [0.078, 8.749, 1.011], [7.562, 0.026, 2.707], [4.72, 6.831, 1.185], [8.959, 8.272, 3.253], [1.377, 4.217, 6.611], [1.933, 1.797, 9.797], [8.729, 0.323, 6.096], [5.399, 5.381, 6.283], [3.839, 3.621, 7.725], [1.592, 6.541, 2.306], [1.605, 6.01, 4.706], [9.967, 3.083, 9.917], [2.531, 5.668, 8.541], [0.991, 9.432, 3.346]], "P": [[7.311, 0.453, 7.717], [4.155, 4.857, 0.151], [8.984, 7.404, 9.315], [5.867, 2.473, 2.031], [5.787, 7.632, 8.136], [2.672, 6.596, 0.425], [2.457, 0.624, 2.633], [9.891, 8.906, 5.195], [1.613, 3.677, 8.721], [1.64, 9.497, 9.864], [8.97, 3.187, 3.804], [4.007, 1.752, 9.27], [1.836, 2.544, 5.142], [5.268, 0.161, 4.685], [1.553, 2.998, 1.463], [9.909, 6.305, 3.45], [3.155, 5.697, 6.46], [5.011, 9.105, 1.18], [2.636, 8.017, 3.635], [3.01, 4.989, 3.228], [2.712, 9.841, 6.804], [10.165, 1.033, 7.634], [9.614, 0.522, 1.992]]}}, "run_times": ["melt and quench on the learned potential PET-MAD-S 1.6, 6 runs (100 atoms): 4,298 to 4,507 s each on 4 vCPUs (Intel Xeon).", "tight r²SCAN relaxation in our DFT code, 6 runs (100 atoms): 20 to 75 s each on 16 vCPUs (AMD EPYC, Intel Xeon).", "r²SCAN relaxations in our DFT code at a strain of each sign, 12 runs (100 atoms): 39 to 156 s each on 16 vCPUs (AMD EPYC, Intel Xeon)."]}